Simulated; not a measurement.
{"property": "formation energy and charge levels of a defect in a 2D semiconductor or insulator", "host": "monolayer MoSe₂ (2H)", "formula": "MoSe2", "defect": "Zr on a site of Mo beside O on a site of Se", "symbol": "Zr_Mo–O_Se", "series": ["Atoms on a site of Mo, beside O on a site of Se, in monolayer MoSe₂, with what is put in changing", "Monolayers with Zr on the site of a cation beside O on the site of an anion, with the host changing"], "method": "Plane-wave PAW DFT in our DFT code, on a free-standing monolayer that repeats only in its plane, with no symmetry and no vibrations. r²SCAN+rVV10 made 63 rough relaxations in a cell of 48 sites at one k-point, from different sites, remade bonds, random moves and net spins, and from the lowest neutral shapes among 120 relaxations in a learned potential. The search had no starts from the learned potential PET-MAD. In 3,051 other cases its starts gave a neutral form over 0.1 eV (4% of a typical gap) below the other first starts' in 1.0%, and such a form of another defect in 2.4%. That test covered only neutral states. r²SCAN+rVV10 relaxed the lowest few at each charge in the main cell of 108 sites at Γ, and HSE06, which has no dispersion here, relaxed the lowest few of those, and each charge's shape at the next. r²SCAN+rVV10 also tried HSE06's lowest. rev-vdW-DF2 relaxed only r²SCAN+rVV10's lowest, or failing that HSE06's. Each of these three functionals has its own lattice, which is held. Forces were brought under 0.025 eV/Å. The charges from −2 to +2 were tried. The screened hybrid is a single point on HSE06's structure. It is r²SCAN with a share of exact exchange that follows the sheet's calculated screening, from 6% at short range to 100% at long range. Spin–orbit coupling is only in the values that name it, which are single points with any moment along the normal. Each listed charge's lowest state in the main cell was tested by our DFT code's search for lower electronic states. A charged cell is corrected to a lone defect by our own form of the dielectric-slab correction (after Komsa and others, Phys. Rev. X 4, 031044), with r²SCAN+rVV10's static polarisabilities and the far atoms' potentials. VASP 6.6.1 repeated r²SCAN+rVV10's structures as single points.", "lab_check_and_known_error": "This kind missed its lab check for levels, sites and ionisation energies, and passed it for the type of doping. The levels were measured by tunnelling in Mo and W dichalcogenides on substrates, while these sheets are free, and are themselves uncertain by 0.1 to 0.35 eV. With spin–orbit shifts added, HSE06's one-electron levels missed 21 measured depths by 0.30 eV on average (14% of the gap, against a mark of 10%), mostly by being shallower, and ordered 87% of clearly different pairs rightly. Its charge transition levels missed 12 by 0.29 eV (15%), the screened hybrid's by 0.27 (14%), and both ordered only 55% rightly. HSE06 had the measured type of doping in 24 of 26 cases, and the site, shape or spin in 10 of 14, some of them measured on thicker crystals, and two hosts' ionisation energies missed by 3% on average. Before doubtful measurements were set aside those were 25 of 29, 10 of 15 and, for three hosts, 6%. No formation energy was checked against a measurement. In r²SCAN+rVV10, and mostly in Mo and W dichalcogenides, a cell about twice as large moved formation energies and levels by 0.02 eV on average (under 1% of the mean energy or gap), though a shallow carrier's can move by 0.2. In that functional VASP repeated 49 formation energies to 0.02 eV on average (0.7% of their mean size), and 99 levels to under 0.01 eV (0.3% of the gap). In 59 cases from across this kind, a search with three times the starts found an HSE06 state that was over 0.1 eV lower (4% of a typical gap) at 10 of 195 charges, by up to 0.85 eV, though at none in a Mo or W dichalcogenide.", "definitions": "A defect counts as named while its guests stay near their sites and no other atom leaves its own by most of a bond. Other defects of the same atoms, such as swaps, weren't searched in full. Charge transition levels are thermodynamic, between the lowest shapes and spins found at each charge, and include the weakly screened energy of charging a sheet in vacuum. Of the band gaps, only the screened hybrid's and G₀W₀'s have that energy too, so a level just beyond another method's edge (a negative depth) can be inside a free sheet's gap. The screened hybrid's depths can be a few tenths of an eV too large, as its gap is mostly wider than G₀W₀'s and lacks spin–orbit coupling. A substrate or a dielectric would narrow the gap, and make donors and acceptors shallower. A carrier spreads over the cell if its mean weight on the outer half of the atoms is over 60% of that on all. A charge that is only such a carrier isn't counted, and a method that doesn't hold a charge has no value for its levels. A defect that is positive at mid-gap acts as a donor, and one that is negative as an acceptor, while a neutral one may still be a deep trap. There two charges are given where a level lies within 0.1 eV, and a neutral defect's spread carrier counts as given up. The screening length is 2π times the in-plane polarisability. One-electron levels are Kohn–Sham eigenvalues above that method's valence band, aligned by the far atoms with no charge correction. They're among the ten bands on either side of the last filled one, less those that spread over the cell. Without spin or spin–orbit coupling each holds two electrons. HSE06's solid reservoirs have r²SCAN+rVV10's cells, which are scaled to its own minimum unless they hold layers, chains or molecules. In a limit that is rich in one of the host's elements, the monolayer sets the other's, and no further compound is considered. A method in which the monolayer is unstable against its elements has no such limits. Heights count from the bent sheet, and nearest atoms are in Å from the defect's middle, with z along the normal. Moments are Hirshfeld's. A small v is a vacancy.", "notes": ["Zr_Mo–O_Se(+1) has another spin within 0.05 eV in HSE06, so its spin is undecided.", "Zr_Mo–O_Se(+1) has opposed moments in HSE06, which favours them, so it may be a broken-symmetry stand-in for the true spin state. Its largest moment is 0.4 μB there, and 0.3 in r²SCAN+rVV10.", "Zr_Mo–O_Se(0) has another spin within 0.05 eV in HSE06, so its spin is undecided.", "Zr_Mo–O_Se(0) has opposed moments in HSE06, which favours them, so it may be a broken-symmetry stand-in for the true spin state. Its largest moment is 0.4 μB there, and 0.3 in r²SCAN+rVV10.", "In HSE06 the level to the charge +2 lies well inside the valence band, and isn't listed."], "host_values": {"lattice_constants_Å": {"HSE06": [3.281], "r²SCAN+rVV10": [3.304], "rev-vdW-DF2": [3.304]}, "bonds_in_HSE06_Å": {"Mo–Se": [2.51]}, "band_gap_eV": {"HSE06": 1.98, "screened hybrid": 2.44, "r²SCAN+rVV10": 1.57, "rev-vdW-DF2": 1.49, "r²SCAN+rVV10 with spin–orbit coupling": 1.46, "G₀W₀ from r²SCAN, on HSE06's structure": 2.18}, "valence_band_from_the_vacuum_eV": {"HSE06": -5.72, "screened hybrid": -5.99, "r²SCAN+rVV10": -5.58, "rev-vdW-DF2": -5.53, "r²SCAN+rVV10 with spin–orbit coupling": -5.48}, "static_screening_length_in_r²SCAN+rVV10_Å": 49.5, "carriers_trapped_by_the_perfect_sheet": {"about": "In the same cells and methods, the sheet with no defect was searched for a pair of holes or of electrons that traps itself, from joined atoms and broken bonds, and in HSE06 for a single carrier, from a few distortions. A positive depth means that they are lower trapped than in the band, and a negative one that the state is metastable. No barrier to trapping was calculated, and none of this was checked against a measurement.", "states": [{"carriers": "an electron", "structure_in_HSE06": "No bond is made or broken. The largest moment is 0.53 μB, on Mo.", "transition": "(0/-1)", "below_the_conduction_band_eV": {"HSE06": -0.29, "screened hybrid": -0.07}}]}, "formation_energy_eV_per_formula_unit": {"HSE06": -2.31, "r²SCAN+rVV10": -2.05, "rev-vdW-DF2": -1.85}}, "formation_energy_when_neutral_eV": {"from hcp Zr, O₂ gas, bcc Mo and solid Se (P3_121)": {"HSE06": -2.35, "r²SCAN+rVV10": -2.88, "rev-vdW-DF2": -2.74, "r²SCAN+rVV10 in VASP": -2.9}, "on the two limits": "They are lower bounds, since a guest's own compounds with the host's elements may form first, which can raise them by several eV.", "Mo-rich, with Zr from hcp Zr and O from O₂ gas": {"HSE06": -3.51, "r²SCAN+rVV10": -3.91, "rev-vdW-DF2": -3.66}, "Se-rich, with Zr from hcp Zr and O from O₂ gas": {"HSE06": -4.66, "r²SCAN+rVV10": -4.93, "rev-vdW-DF2": -4.58}}, "energy_to_part_it_into_its_two_neutral_defects_eV": {"HSE06": 0.6, "r²SCAN+rVV10": 0.58, "rev-vdW-DF2": 0.6}, "charge_with_the_Fermi_level_at_mid_gap": {"HSE06": "-1", "screened hybrid": "-1", "r²SCAN+rVV10": "-1", "rev-vdW-DF2": "-1"}, "charges_stable_within_the_gap": {"HSE06": [0, -1, -2], "screened hybrid": [1, 0, -1, -2]}, "charge_transition_levels": [{"transition": "(+1/0)", "from_the_vacuum_eV": {"HSE06": -5.79, "screened hybrid": -5.79, "r²SCAN+rVV10": -5.78, "r²SCAN+rVV10 with spin–orbit coupling": -5.74, "r²SCAN+rVV10 in VASP": -5.78}, "above_the_valence_band_eV": {"HSE06": -0.07, "screened hybrid": 0.2, "r²SCAN+rVV10": -0.2, "r²SCAN+rVV10 with spin–orbit coupling": -0.26}, "below_the_conduction_band_eV": {"HSE06": 2.04, "screened hybrid": 2.24, "r²SCAN+rVV10": 1.77, "r²SCAN+rVV10 with spin–orbit coupling": 1.72}}, {"transition": "(0/-1)", "from_the_vacuum_eV": {"HSE06": -4.98, "screened hybrid": -4.99, "r²SCAN+rVV10": -4.98, "rev-vdW-DF2": -4.98, "r²SCAN+rVV10 with spin–orbit coupling": -4.97, "r²SCAN+rVV10 in VASP": -4.99}, "above_the_valence_band_eV": {"HSE06": 0.74, "screened hybrid": 0.99, "r²SCAN+rVV10": 0.6, "rev-vdW-DF2": 0.55, "r²SCAN+rVV10 with spin–orbit coupling": 0.51}, "below_the_conduction_band_eV": {"HSE06": 1.24, "screened hybrid": 1.44, "r²SCAN+rVV10": 0.97, "rev-vdW-DF2": 0.94, "r²SCAN+rVV10 with spin–orbit coupling": 0.95}}, {"transition": "(-1/-2)", "from_the_vacuum_eV": {"HSE06": -4.05, "screened hybrid": -4.06, "r²SCAN+rVV10": -4.05, "rev-vdW-DF2": -4.09, "r²SCAN+rVV10 with spin–orbit coupling": -4.04, "r²SCAN+rVV10 in VASP": -4.05}, "above_the_valence_band_eV": {"HSE06": 1.67, "screened hybrid": 1.92, "r²SCAN+rVV10": 1.53, "rev-vdW-DF2": 1.44, "r²SCAN+rVV10 with spin–orbit coupling": 1.44}, "below_the_conduction_band_eV": {"HSE06": 0.31, "screened hybrid": 0.51, "r²SCAN+rVV10": 0.04, "rev-vdW-DF2": 0.05, "r²SCAN+rVV10 with spin–orbit coupling": 0.02}}], "agreement_of_the_methods": "HSE06, r²SCAN+rVV10 and rev-vdW-DF2 agree on the sign of the formation energy from the elements, and span 0.53 eV, or 18% of the largest. HSE06, screened hybrid, r²SCAN+rVV10 and rev-vdW-DF2 agree on its charge at mid-gap. From the vacuum, the 3 functionals' (+1/0) levels span 0.01 eV, or 1% of HSE06's gap. From the vacuum, the 4 functionals' (0/-1) levels span 0.01 eV, or 1% of HSE06's gap. From the vacuum, the 4 functionals' (-1/-2) levels span 0.04 eV, or 2% of HSE06's gap.", "states": [{"charge": 1, "method": "HSE06", "net_spin_μB": 1, "structure": "One Zr lies 0.06 Å along the normal and 0.17 Å sideways from a site of Mo, with 1 O at 2.05 Å, 5 Se at 2.65 (×2), 2.67 (×2) and 2.71 Å and 6 Mo at 3.18 (×2), 3.37 (×2) and 3.50 (×2) Å. One O lies 0.72 Å inwards and 0.15 Å sideways from a site of Se, with 1 Zr at 2.05 Å and 2 Mo at 2.06 Å. The two sites are 2.52 Å apart. The Zr and the O are 2.06 Å apart.", "largest_moments_μB": ["Mo 0.42", "Mo 0.42", "Mo -0.39", "Mo -0.38", "Mo 0.32", "Mo 0.32", "Zr 0.12"], "Bader_charges_e": ["Zr +1.98", "O -1.18"], "one_electron_levels_in_the_gap_eV": {"HSE06": ["0.73: up, empty, 60% on Mo, 30% on Se, 8% on Zr", "1.59: up, empty, 73% on Mo, 25% on Se", "1.94: up, empty, 57% on Mo, 39% on Se", "0.55: down, empty, 64% on Mo, 25% on Se, 8% on Zr", "0.67: down, empty, 53% on Mo, 31% on Se, 12% on Zr", "1.80: down, empty, 76% on Mo, 23% on Se"], "r²SCAN+rVV10 with spin–orbit coupling": ["0.09: empty", "0.22: empty", "0.26: empty", "1.28: empty", "1.35: empty"]}, "charge_correction_eV": 0.69, "nearest_atoms": ["Zr 0.00 -0.94 0.02", "O 0.00 0.94 0.85", "Mo -1.56 1.83 -0.15", "Mo 1.56 1.83 -0.15", "Se 1.72 -2.10 -1.66", "Se 1.73 -2.08 1.66", "Se -1.72 -2.10 -1.66", "Se -1.73 -2.08 1.67", "Se 0.00 0.92 -1.96", "Se 3.16 0.82 1.56", "Se -3.16 0.82 1.56", "Se -1.60 3.62 1.58", "Se 1.60 3.62 1.58", "Mo -1.70 -4.00 0.01", "Mo 1.70 -4.00 0.01", "Mo 3.36 -1.13 -0.02", "Mo -3.36 -1.13 -0.02", "Mo 0.00 4.59 -0.09"], "next_states_found": [{"higher_by_eV": {"HSE06": 0.03}, "net_spin_μB": 3, "structure": "One Zr lies 0.06 Å along the normal and 0.17 Å sideways from a site of Mo, with 1 O at 2.06 Å, 5 Se at 2.65 (×2), 2.67 (×2) and 2.71 Å and 6 Mo at 3.18 (×2), 3.37 (×2) and 3.51 (×2) Å. One O lies 0.71 Å inwards and 0.15 Å sideways from a site of Se, with 1 Zr at 2.06 Å and 2 Mo at 2.06 Å. The two sites are 2.52 Å apart. The Zr and the O are 2.07 Å apart."}]}, {"charge": 0, "method": "HSE06", "net_spin_μB": 0, "structure": "One Zr lies 0.17 Å sideways from a site of Mo, with 1 O at 2.06 Å, 5 Se at 2.65 (×2), 2.67 (×2) and 2.69 Å and 6 Mo at 3.11, 3.17, 3.29, 3.40, 3.48 and 3.52 Å. One O lies 0.71 Å inwards and 0.14 Å sideways from a site of Se, with 2 Mo at 2.03 and 2.06 Å and 1 Zr at 2.06 Å. The two sites are 2.51 Å apart. The Zr and the O are 2.05 Å apart.", "largest_moments_μB": ["Mo 0.44", "Mo -0.41", "Mo -0.35", "Mo 0.32", "Mo 0.11", "Mo -0.08"], "Bader_charges_e": ["Zr +1.95", "O -1.17"], "one_electron_levels_in_the_gap_eV": {"HSE06": ["0.74: up, empty, 57% on Mo, 29% on Se, 10% on Zr", "1.84: up, empty, 77% on Mo, 22% on Se", "0.85: down, empty, 58% on Mo, 31% on Se, 9% on Zr", "1.80: down, empty, 74% on Mo, 25% on Se"], "r²SCAN+rVV10 with spin–orbit coupling": ["0.25: empty", "0.35: empty"]}, "nearest_atoms": ["Zr 0.03 -0.93 -0.01", "O -0.03 0.93 0.86", "Mo -1.55 1.82 -0.15", "Mo 1.57 1.76 -0.14", "Se -1.73 -2.07 1.65", "Se 1.72 -2.08 1.66", "Se -1.73 -2.10 -1.66", "Se 1.71 -2.11 -1.69", "Se 0.00 0.91 -1.97", "Se -3.17 0.82 1.56", "Se 3.17 0.83 1.58", "Se -1.60 3.62 1.58", "Se 1.60 3.60 1.57", "Mo 3.31 -1.08 -0.03", "Mo 1.70 -3.98 0.00", "Mo -1.71 -3.99 0.01", "Mo -3.36 -1.13 -0.02", "Mo 0.00 4.60 -0.08"], "next_states_found": [{"higher_by_eV": {"HSE06": 0.03}, "net_spin_μB": 2, "structure": "One Zr lies 0.17 Å sideways from a site of Mo, with 1 O at 2.07 Å, 5 Se at 2.65 (×2) and 2.67 (×3) Å and 6 Mo at 3.10, 3.17, 3.28, 3.40, 3.48 and 3.52 Å. One O lies 0.70 Å inwards and 0.14 Å sideways from a site of Se, with 2 Mo at 2.03 and 2.06 Å and 1 Zr at 2.07 Å. The two sites are 2.51 Å apart. The Zr and the O are 2.06 Å apart."}]}, {"charge": -1, "method": "HSE06", "net_spin_μB": 1, "structure": "One Zr lies 0.18 Å sideways from a site of Mo, with 1 O at 2.06 Å, 5 Se at 2.66 Å and 6 Mo at 3.11 (×2), 3.32 (×2) and 3.51 (×2) Å. One O lies 0.69 Å inwards and 0.13 Å sideways from a site of Se, with 2 Mo at 2.05 Å and 1 Zr at 2.06 Å. The two sites are 2.51 Å apart. The Zr and the O are 2.05 Å apart.", "largest_moments_μB": ["Mo 0.39", "Mo 0.39", "Zr 0.08", "Mo 0.05", "Mo 0.05"], "Bader_charges_e": ["Zr +1.93", "O -1.18"], "one_electron_levels_in_the_gap_eV": {"HSE06": ["0.19: up, filled, 54% on Mo, 31% on Se, 10% on Zr, 5% on O", "0.14: down, filled, 69% on Mo, 25% on Se, 5% on Zr", "0.18: down, filled, 64% on Mo, 27% on Se, 6% on Zr", "1.01: down, empty, 57% on Mo, 32% on Se, 8% on Zr"], "r²SCAN+rVV10 with spin–orbit coupling": ["0.02: filled", "0.17 (×2): filled", "0.53: empty"]}, "charge_correction_eV": 0.74, "nearest_atoms": ["Zr 0.00 -0.92 -0.03", "O 0.00 0.92 0.88", "Mo -1.56 1.76 -0.14", "Mo 1.56 1.76 -0.14", "Se 1.71 -2.07 1.65", "Se -1.71 -2.07 1.65", "Se 1.72 -2.11 -1.69", "Se -1.72 -2.11 -1.69", "Se 0.00 0.89 -1.98", "Se 3.17 0.82 1.57", "Se -3.17 0.82 1.57", "Se -1.60 3.59 1.57", "Se 1.60 3.59 1.57", "Mo 3.32 -1.09 -0.04", "Mo -3.32 -1.09 -0.04", "Mo 1.71 -3.98 0.00", "Mo -1.71 -3.98 0.00", "Mo 0.00 4.59 -0.08"]}, {"charge": -2, "method": "HSE06", "net_spin_μB": 0, "structure": "One Zr lies 0.14 Å sideways from a site of Mo, with 1 O at 2.10 Å, 5 Se at 2.65 (×4) and 2.66 Å and 6 Mo at 3.13 (×2), 3.31 (×2) and 3.44 (×2) Å. One O lies 0.70 Å inwards and 0.12 Å sideways from a site of Se, with 2 Mo at 2.04 Å and 1 Zr at 2.10 Å. The two sites are 2.51 Å apart. The Zr and the O are 2.11 Å apart.", "Bader_charges_e": ["Zr +1.91", "O -1.17"], "one_electron_levels_in_the_gap_eV": {"HSE06": ["0.23 (×2): filled, 66% on Mo, 28% on Se, 6% on Zr", "0.46: filled, 53% on Mo, 33% on Se, 10% on Zr"], "r²SCAN+rVV10 with spin–orbit coupling": ["0.10 (×2): filled", "0.23 (×2): filled", "0.44 (×2): filled"]}, "charge_correction_eV": 2.94, "nearest_atoms": ["Zr 0.00 -0.94 -0.08", "O 0.00 0.94 0.87", "Mo -1.55 1.78 -0.15", "Mo 1.55 1.78 -0.15", "Se 1.68 -2.02 1.66", "Se -1.68 -2.02 1.66", "Se 1.71 -2.08 -1.74", "Se -1.71 -2.08 -1.74", "Se 0.00 0.92 -1.99", "Se 3.17 0.84 1.56", "Se -3.16 0.84 1.56", "Se -1.60 3.62 1.58", "Se 1.60 3.61 1.57", "Mo 3.31 -1.07 -0.05", "Mo -3.31 -1.07 -0.05", "Mo 1.66 -3.94 -0.01", "Mo -1.66 -3.94 -0.01", "Mo 0.00 4.62 -0.08"]}], "run_times": ["r²SCAN+rVV10 single point in our DFT code (48 atoms): 16 s on 4 vCPUs (AMD EPYC).", "r²SCAN+rVV10 rough relaxations of the search, up to eight in turn, in our DFT code, 15 runs (48 atoms): 66 to 1,912 s each on 4 vCPUs (AMD EPYC 9755).", "relaxations with a learned potential, and not DFT (48 atoms): 2 s on one shared H100.", "r²SCAN+rVV10 single point in our DFT code, 6 runs (108 atoms): 47 to 228 s each on 16 vCPUs (AMD EPYC, AMD EPYC 9755, Intel Xeon 6975P-C).", "r²SCAN+rVV10 relaxation in our DFT code, 8 runs (108 atoms): 120 to 364 s each on 16 vCPUs (AMD EPYC 9755, Intel Xeon 6975P-C).", "HSE06 single point in our DFT code (108 atoms): 20 s on one H200.", "HSE06 relaxation in our DFT code, 10 runs (108 atoms): 19 to 37 s each on one H100.", "HSE06 search for a lower electronic state in our DFT code, 5 runs (108 atoms): 61 to 537 s each on one H100.", "screened hybrid single point in our DFT code (108 atoms): 43 s on one H200.", "screened hybrid single point with a search for a lower electronic state in our DFT code, 5 runs (108 atoms): 58 to 160 s each on one H100.", "rev-vdW-DF2 single point in our DFT code (108 atoms): 37 s on 16 vCPUs (AMD EPYC).", "rev-vdW-DF2 relaxation with a search for a lower electronic state in our DFT code, 5 runs (108 atoms): 171 to 609 s each on 16 vCPUs (AMD EPYC 9755, Intel Xeon 6975P-C).", "r²SCAN+rVV10 search for a lower electronic state in our DFT code, 4 runs (108 atoms): 652 to 1,022 s each on 16 vCPUs (AMD EPYC 9755).", "r²SCAN+rVV10 spin–orbit single point in our DFT code (108 atoms): 20 s on one H200.", "r²SCAN+rVV10 spin–orbit single point with a search for a lower electronic state in our DFT code, 4 runs (108 atoms): 24 to 71 s each on one H100."]}